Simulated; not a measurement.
{"material": "amorphous Zr₀.₉Ta₀.₁O₂.₀₅ on 4H-SiC", "family": "amorphous insulators on GaN and silicon carbide", "design": {"channel": "4H-SiC", "host": "Zr", "guest": "Ta", "share": 0.1, "nitrogen": 0}, "what": "one cell of amorphous Zr₀.₉Ta₀.₁O₂.₀₅", "formula": "Ta4Zr31O72", "method": "Quenched from the melt with the learned potential PET-MAD, which also gave the vibrations, and relaxed with its cell in r²SCAN (our DFT code). The gap with vibrations is from one snapshot, so its difference from the gap at rest is noisy. A gap is at Γ. It passes over one filled level for every 20 anions, and up to as many empty ones that are spread over fewer than ten atoms. The optical permittivity is from r²SCAN in VASP.", "check_against_measurements": {"summary": "Barriers for holes were compared with 18 photoemission values from three groups, mostly of simple oxides on GaN. A change of insulator within one group's values was 0.63 eV off, against 1.03 eV for predicting no change, but among the metal oxides alone it was hardly better than predicting no change. Barriers for electrons failed the same check (1.6 eV off, no better than no change), and oxynitrides, the interface's own dipole and the other properties are unchecked.", "properties": {"barrier for holes": {"bar": "missed, with an error in a change of 0.63 eV, where 0.5 was allowed and predicting no change gives 1.03", "least_change_taken_as_resolved": "0.65 eV"}}, "failed": {"barrier for electrons": "an error in a change of 1.63 eV, against a bar of 0.50 and 1.60 for predicting no change"}}, "known_limit": "Against 12 measured cases on GaN and SiC, ten of this method's conduction edges were within about 0.8 eV, as often high as low. MgO's was about 3 eV too low, and that of an oxide of Al and Ti 1.5 eV too high. So a change in the barrier for electrons between insulators was no better than predicting none.", "caveats": ["By our own rule, a cell is partly crystallised if its cations' strongest Bragg peak is over half a perfect crystal's. Glassy ones have 0.15 to 0.4 of it, and some lie between.", "The hybrid's gaps of these glasses can miss those of real films by about 2 eV either way. Silica's is 9.9 eV against a measured 8.9 (Afanas'ev and Stesmans, 2000), and MgO's barriers on GaN are 2.3 eV for holes and 0.1 for electrons, against a measured 1.2 and 2.8 (Supardan and colleagues, 2019)."], "quench_ps": 14.1, "partly_crystallised": false, "density_g_cm3": 5.078, "optical_permittivity_zz": 4.06, "gap_ev": {"r2scan": 4.287, "hse06": 5.163, "dielectric_dependent_pbe0": 5.896, "dielectric_dependent_pbe0_with_vibrations": 5.533}, "cations": {"Ta": {"anions_around": 6.0, "median_bond_angstrom": 2.006}, "Zr": {"anions_around": 6.258, "median_bond_angstrom": 2.112}}, "largest_force_left_ev_angstrom": 0.036, "structure_from_learned_potential": {"lattice_angstrom": [[11.559, 0.0, 0.0], [0.0, 11.559, 0.0], [0.0, 0.0, 11.559]], "sites_fractional": [["Zr", 0.1369, 0.3257, 0.8167], ["Zr", 0.1433, 0.5807, 0.9621], ["Ta", 0.2316, 0.3442, 0.4792], ["O", 0.1972, 0.7596, 0.8908], ["O", 0.5562, 0.5474, 0.5793], ["Zr", 0.6682, 0.4091, 0.5478], ["O", 0.0007, 0.6698, 0.9982], ["Zr", 0.2054, 0.0711, 0.13], ["O", 0.663, 0.2387, 0.4678], ["O", 0.2907, 0.3618, 0.3203], ["O", 0.8963, 0.7495, 0.7311], ["O", 0.5041, 0.3918, 0.4113], ["O", 0.7159, 0.7308, 0.9591], ["O", 0.2969, 0.2121, 0.0912], ["O", 0.0446, 0.0329, 0.0609], ["O", 0.94, 0.8998, 0.2592], ["O", 0.2755, 0.6472, 0.0701], ["O", 0.8231, 0.5608, 0.8626], ["O", 0.3279, 0.2274, 0.5319], ["Zr", 0.4926, 0.1832, 0.5131], ["O", 0.1251, 0.7424, 0.5889], ["Zr", 0.9147, 0.9456, 0.6787], ["O", 0.553, 0.395, 0.8885], ["O", 0.8907, 0.4851, 0.2348], ["O", 0.1064, 0.6784, 0.3129], ["Zr", 0.9253, 0.0693, 0.1943], ["Zr", 0.9395, 0.502, 0.7451], ["Zr", 0.3373, 0.0527, 0.8158], ["O", 0.4689, 0.7556, 0.0453], ["Ta", 0.7716, 0.0318, 0.908], ["Zr", 0.6255, 0.9527, 0.6308], ["O", 0.5239, 0.8528, 0.7375], ["O", 0.9974, 0.0876, 0.5927], ["O", 0.6495, 0.9539, 0.9755], ["O", 0.2157, 0.0061, 0.9454], ["O", 0.5874, 0.0149, 0.4695], ["Zr", 0.9582, 0.3889, 0.0919], ["O", 0.9517, 0.2468, 0.1757], ["O", 0.1133, 0.4818, 0.1225], ["Zr", 0.3912, 0.3195, 0.9916], ["Zr", 0.201, 0.8188, 0.721], ["O", 0.7781, 0.3836, 0.0552], ["O", 0.732, 0.3078, 0.6989], ["O", 0.525, 0.3201, 0.627], ["Zr", 0.458, 0.3075, 0.2611], ["Zr", 0.4575, 0.5695, 0.4215], ["O", 0.2752, 0.9202, 0.1569], ["Zr", 0.1873, 0.5352, 0.2707], ["O", 0.1797, 0.1512, 0.7902], ["O", 0.3025, 0.9504, 0.6863], ["Zr", 0.9227, 0.4844, 0.4252], ["O", 0.5246, 0.2322, 0.0852], ["O", 0.317, 0.6733, 0.6985], ["O", 0.2565, 0.4112, 0.9123], ["O", 0.747, 0.9373, 0.7618], ["Zr", 0.7266, 0.0982, 0.4058], ["Zr", 0.4515, 0.6063, 0.1416], ["O", 0.4609, 0.1618, 0.3407], ["O", 0.4144, 0.4375, 0.1207], ["O", 0.1022, 0.0944, 0.2688], ["O", 0.1157, 0.9331, 0.4422], ["O", 0.5677, 0.5948, 0.2809], ["O", 0.7369, 0.4834, 0.4012], ["Zr", 0.0077, 0.8023, 0.3809], ["O", 0.9072, 0.1016, 0.7982], ["Zr", 0.5642, 0.8162, 0.9096], ["Zr", 0.3011, 0.8245, 0.0179], ["O", 0.4113, 0.9233, 0.9156], ["O", 0.092, 0.4448, 0.3905], ["O", 0.8996, 0.8601, 0.5284], ["O", 0.1145, 0.2326, 0.4611], ["O", 0.1901, 0.3889, 0.6423], ["Zr", 0.4913, 0.6948, 0.6547], ["O", 0.7775, 0.0645, 0.5882], ["Zr", 0.7116, 0.489, 0.2248], ["Ta", 0.0563, 0.0669, 0.8939], ["O", 0.9769, 0.3328, 0.7288], ["Zr", 0.8783, 0.744, 0.9087], ["O", 0.5528, 0.6455, 0.828], ["Zr", 0.1814, 0.5777, 0.6139], ["O", 0.8879, 0.6646, 0.4203], ["O", 0.7901, 0.5325, 0.628], ["O", 0.348, 0.6071, 0.283], ["O", 0.6189, 0.5558, 0.0784], ["Zr", 0.5747, 0.2569, 0.7797], ["O", 0.4147, 0.2082, 0.8521], ["O", 0.2904, 0.5151, 0.4877], ["Zr", 0.6951, 0.2287, 0.095], ["O", 0.0521, 0.2217, 0.9434], ["O", 0.7392, 0.1125, 0.2321], ["O", 0.9044, 0.9197, 0.9252], ["O", 0.0685, 0.9378, 0.7657], ["O", 0.8313, 0.1058, 0.0418], ["O", 0.6642, 0.779, 0.582], ["O", 0.4403, 0.7225, 0.4963], ["Ta", 0.0589, 0.0823, 0.4365], ["O", 0.004, 0.5437, 0.5817], ["O", 0.684, 0.1753, 0.8973], ["Zr", 0.8736, 0.2224, 0.6386], ["O", 0.643, 0.3354, 0.2339], ["O", 0.9052, 0.0952, 0.3812], ["O", 0.5245, 0.0952, 0.6815], ["Zr", 0.8159, 0.7016, 0.5762], ["O", 0.8725, 0.334, 0.5089], ["O", 0.0191, 0.439, 0.9218], ["Zr", 0.6585, 0.5398, 0.9146], ["O", 0.1068, 0.5668, 0.7791]]}, "structure_after_r2scan": {"lattice_angstrom": [[11.626, 0.016, 0.014], [0.016, 11.4, 0.272], [0.014, 0.272, 11.612]], "sites_fractional": [["Zr", 0.1373, 0.3179, 0.8164], ["Zr", 0.1487, 0.5761, 0.9572], ["Ta", 0.2352, 0.3451, 0.4808], ["O", 0.2035, 0.7537, 0.8844], ["O", 0.563, 0.5518, 0.5755], ["Zr", 0.6771, 0.4129, 0.5521], ["O", 0.0004, 0.6589, 0.993], ["Zr", 0.2015, 0.0642, 0.1289], ["O", 0.67, 0.2466, 0.4693], ["O", 0.2922, 0.3673, 0.3222], ["O", 0.8914, 0.7488, 0.7313], ["O", 0.5037, 0.3887, 0.4129], ["O", 0.7155, 0.7218, 0.9605], ["O", 0.2942, 0.2045, 0.0811], ["O", 0.0421, 0.0195, 0.065], ["O", 0.9482, 0.9046, 0.2772], ["O", 0.2705, 0.6455, 0.0744], ["O", 0.8248, 0.5574, 0.8637], ["O", 0.3315, 0.2297, 0.5439], ["Zr", 0.4956, 0.1958, 0.5119], ["O", 0.1256, 0.7438, 0.5757], ["Zr", 0.9091, 0.9424, 0.6833], ["O", 0.5531, 0.3924, 0.8896], ["O", 0.8879, 0.4915, 0.2319], ["O", 0.1078, 0.6768, 0.3145], ["Zr", 0.9248, 0.0681, 0.1977], ["Zr", 0.9423, 0.5036, 0.747], ["Zr", 0.3362, 0.0552, 0.8069], ["O", 0.4654, 0.7516, 0.0348], ["Ta", 0.7675, 0.0298, 0.9132], ["Zr", 0.6228, 0.9577, 0.6348], ["O", 0.5161, 0.851, 0.7332], ["O", 0.9941, 0.0866, 0.5904], ["O", 0.6502, 0.9443, 0.9823], ["O", 0.2129, 0.9962, 0.9429], ["O", 0.5856, 0.027, 0.4757], ["Zr", 0.9517, 0.4021, 0.0884], ["O", 0.9378, 0.2504, 0.1618], ["O", 0.1121, 0.4788, 0.1208], ["Zr", 0.3913, 0.3183, 0.9901], ["Zr", 0.1985, 0.8166, 0.7126], ["O", 0.7721, 0.3923, 0.0468], ["O", 0.7334, 0.3004, 0.7002], ["O", 0.5301, 0.3282, 0.6286], ["Zr", 0.4613, 0.3139, 0.2608], ["Zr", 0.4586, 0.5738, 0.4229], ["O", 0.2753, 0.9123, 0.1539], ["Zr", 0.19, 0.5369, 0.2629], ["O", 0.1788, 0.1461, 0.7849], ["O", 0.2999, 0.9494, 0.6836], ["Zr", 0.9284, 0.4909, 0.4234], ["O", 0.5262, 0.2368, 0.0927], ["O", 0.316, 0.6709, 0.6911], ["O", 0.2542, 0.4117, 0.9096], ["O", 0.7382, 0.9322, 0.7724], ["Zr", 0.7292, 0.1045, 0.409], ["Zr", 0.4483, 0.6058, 0.1405], ["O", 0.4542, 0.1673, 0.3454], ["O", 0.4046, 0.4369, 0.1187], ["O", 0.0992, 0.0995, 0.2645], ["O", 0.1263, 0.9395, 0.4461], ["O", 0.5657, 0.5978, 0.2802], ["O", 0.7406, 0.4924, 0.4025], ["Zr", 0.0226, 0.8007, 0.3961], ["O", 0.903, 0.0984, 0.7965], ["Zr", 0.5658, 0.8148, 0.9031], ["Zr", 0.2998, 0.8263, 0.0115], ["O", 0.4145, 0.9288, 0.9113], ["O", 0.0966, 0.4477, 0.3923], ["O", 0.9039, 0.8622, 0.5324], ["O", 0.1234, 0.2291, 0.4584], ["O", 0.1873, 0.3866, 0.6426], ["Zr", 0.4911, 0.6938, 0.6531], ["O", 0.7766, 0.0614, 0.5919], ["Zr", 0.7097, 0.4954, 0.2288], ["Ta", 0.0521, 0.0508, 0.8963], ["O", 0.9779, 0.332, 0.7309], ["Zr", 0.876, 0.7379, 0.9084], ["O", 0.558, 0.643, 0.8256], ["Zr", 0.1821, 0.5757, 0.6106], ["O", 0.8897, 0.6706, 0.4225], ["O", 0.7917, 0.5347, 0.6341], ["O", 0.3487, 0.6086, 0.2835], ["O", 0.6108, 0.5514, 0.0808], ["Zr", 0.5721, 0.2568, 0.7808], ["O", 0.4104, 0.2116, 0.8515], ["O", 0.2973, 0.5136, 0.4928], ["Zr", 0.6972, 0.2313, 0.097], ["O", 0.0506, 0.2067, 0.9364], ["O", 0.7368, 0.1119, 0.2359], ["O", 0.9088, 0.9173, 0.9218], ["O", 0.0664, 0.9312, 0.7628], ["O", 0.8263, 0.093, 0.0474], ["O", 0.6635, 0.7874, 0.5826], ["O", 0.4412, 0.7261, 0.4932], ["Ta", 0.0578, 0.0848, 0.4353], ["O", 0.005, 0.5438, 0.5809], ["O", 0.6821, 0.1745, 0.9032], ["Zr", 0.8776, 0.2214, 0.6432], ["O", 0.6472, 0.3371, 0.2363], ["O", 0.9045, 0.1068, 0.3795], ["O", 0.5203, 0.0989, 0.6871], ["Zr", 0.8126, 0.7057, 0.574], ["O", 0.8767, 0.3411, 0.5123], ["O", 0.022, 0.4338, 0.9191], ["Zr", 0.6622, 0.5337, 0.9209], ["O", 0.1064, 0.5741, 0.7745]]}, "run_times": ["r²SCAN and HSE06 on the channel's crystal in our DFT code (8 atoms): 8 s on 16 vCPUs (Intel Xeon).", "melt, quench and vibrations of the glass with PET-MAD, 6 runs (107 atoms): 2,308 to 2,404 s each on 4 vCPUs (AMD EPYC).", "r²SCAN relaxation of the glass in our DFT code, 6 runs (107 atoms): 113 to 614 s each on 16 vCPUs (AMD EPYC, Intel Xeon).", "levels of the glass in our DFT code, once with HSE06 and twice with dielectric-dependent PBE0, 6 runs (107 atoms): 336 to 632 s each on 16 vCPUs (AMD EPYC, Intel Xeon).", "melt and quench of the insulator on the channel with PET-MAD, 10 runs (287 atoms): 850 to 3,251 s each on 16 vCPUs (AMD EPYC, Intel Xeon).", "r²SCAN relaxation of the stack in our DFT code, 10 runs (383 atoms): 205 to 631 s each on 16 vCPUs (AMD EPYC, Intel Xeon)."]}